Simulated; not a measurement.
{"formula": "Cs2PbO3", "space_group": "Cmcm", "property": "Bader charges", "method": {"name": "r²SCAN, with Bader's analysis of the density", "program": "our DFT code", "known_error": "In our tests on over 100 crystals, our DFT code's and VASP's mean charges of an element differed by 0.01 e in the median, and by about 0.3 e at most, in perchlorates, where our DFT code's match a calculation with all the electrons."}, "notes": ["A Bader charge is not an oxidation state: in a salt it's usually smaller, and in an alloy it also counts how the atoms share the space.", "Our own script averages the atoms' charges, and gives any maximum of the density on a bond between two like atoms of a non-metal or metalloid to those atoms.", "The values leave out spin–orbit coupling.", "The remaining notes are on the crystal's structure and ground state.", "The gap in r²SCAN is typically 20 to 30% too narrow, by our tests."], "values": {"mean_charges_e": {"Cs": 0.84, "Pb": 1.91, "O": -1.2}, "mean_basin_volumes_Å3": {"Cs": 33.6, "Pb": 16.8, "O": 17.3}}, "structure": {"cell": {"a": 11.381, "b": 7.843, "c": 6.087}, "sites": [["Cs", "8g", 0.1627, 0.1459, 0.25], ["Pb", "4c", 0, 0.5889, 0.25], ["O", "4c", 0, 0.849, 0.25], ["O", "8e", 0.3757, 0, 0]], "relaxed_in": "r²SCAN", "starting_structure": "a calculated one from the Materials Project"}, "ground_state": {"method": "r²SCAN", "program": "our DFT code", "energy_above_hull_meV_per_atom": 0, "magnetic_order": "none"}, "run_times": {"this_property": ["Our DFT code, r²SCAN single point with Bader charges (12 atoms, 144 k-points): 16 s on 4 vCPUs (AMD EPYC)."]}}